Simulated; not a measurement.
{"formula": "SrTbCuTe3", "space_group": "Cmcm", "property": "relaxed structure and formation energy", "method": {"name": "r²SCAN+rVV10", "program": "our DFT code"}, "notes": ["A learned potential took the relaxation's first steps, and DFT finished it. No distortion of lower symmetry was looked for, except any that an order of spins or orbitals brings, so the crystal may be unstable against one.", "The values with spin–orbit coupling rest on a further run, with no atom moved. All the others leave it out. In our tests on six compounds, our DFT code and VASP differed by 0.01 eV per atom on average in the coupling's effect on the formation energy.", "The hull is built from a list of measured and predicted phases of these elements, in the same method. Most of those were relaxed by a learned potential and then loosely by DFT, which in a few left the potential's cell as it was.", "A label such as Te1 counts that element's sites, in the structure's order.", "Tb is calculated as trivalent, with its 4f electrons held in the core, so their moment and levels are left out. Its PAW file is pslibrary's, regenerated with an added f projector that was set by agreement with VASP.", "Holding 4f in the core leaves false steps in formation energy from one lanthanide to the next. The energy above the hull mostly cancels these steps. A frozen 4f shell overstates the lanthanides' contraction. In our r²SCAN tests against measured cells, insulators' volumes were typically 2% too large with Pr or Nd and 1 to 2% too small with Dy to Tm, against 0.5% too large with Y, La or Lu.", "r²SCAN+rVV10 puts Cu's and Ag's filled d levels too high, so such a compound's gap is typically 0.6 to 1.1 eV too narrow, and can close.", "With spin–orbit coupling a gap in r²SCAN+rVV10 is usually too narrow, so it needn't be nearer the real one than the gap without.", "Its values with spin–orbit coupling are our DFT code's without it, plus the changes that VASP finds in r²SCAN, since our DFT code can't add it with our PAW files that hold 4f electrons in the core."], "caution": "Some of these results are doubtful; see the notes after them.", "values": {"formation_energy_eV_per_atom": -1.42, "energy_above_hull_meV_per_atom": 0, "band_gap_eV": 0.8, "gap_is_direct": false, "least_direct_gap_eV": 1.07, "density_g_per_cm3": 6.52, "volume_Å3_per_atom": 29.43, "magnetic_order_without_4f_moments": "none", "formation_energy_with_spin_orbit_eV_per_atom": -1.406, "band_gap_with_spin_orbit_eV": 0.58, "least_direct_gap_with_spin_orbit_eV": 0.89, "dimensions_of_bonding": 3, "is_polar": false, "nearest_neighbours_Å": {"Cu–Te": 2.63, "Tb–Te": 3.05, "Sr–Te": 3.33}, "neighbours": {"Sr": "8 Te (2 at 3.33, 4 at 3.36 and 2 at 3.93 Å) and 2 Cu at 3.80 Å [1 more Te at 4.69 Å]", "Tb": "6 Te (2 at 3.05 and 4 at 3.07 Å) [TbTe₆ octahedron]", "Cu": "4 Te (2 at 2.63 and 2 at 2.67 Å) [CuTe₄ tetrahedron, angles 104 to 111°]", "Te1": "2 Cu at 2.67 Å (108° apart), 2 Tb at 3.05 Å and 2 Sr at 3.33 Å", "Te2": "1 Cu at 2.63 Å, 2 Tb at 3.07 Å and 3 Sr (2 at 3.36 and 1 at 3.93 Å)"}, "shortest_distances_of_other_pairs_Å": {"Tb–Cu": 3.59}, "lowest_mixture_of_other_formulas": [{"formula": "Tb5Te9", "space_group": "P-4", "share_of_atoms": 0.467, "formation_energy_eV_per_atom": -1.527, "structure_is_from": "the Materials Project"}, {"formula": "SrTe", "space_group": "Fm-3m", "share_of_atoms": 0.333, "formation_energy_eV_per_atom": -2.04, "structure_is_from": "the Materials Project"}, {"formula": "Cu", "share_of_atoms": 0.108}, {"formula": "Cu7Te4", "space_group": "P-3m1", "share_of_atoms": 0.092, "formation_energy_eV_per_atom": -0.071, "structure_is_from": "OQMD"}], "energy_above_that_mixture_meV_per_atom": -20}, "structure": {"cell": {"a": 4.325, "b": 14.43, "c": 11.316}, "sites": [["Sr", "4c", 0, 0.2461, 0.25], ["Tb", "4a", 0, 0, 0], ["Cu", "4c", 0, 0.5295, 0.25], ["Te", "4c", 0, 0.9213, 0.25], ["Te", "8f", 0, 0.3586, 0.5665]], "relaxed_in": "r²SCAN+rVV10", "before_relaxation": {"source": "a calculated one from the Open Quantum Materials Database", "space_group": "Cmcm", "cell": {"a": 4.357, "b": 14.604, "c": 11.415}, "sites": [["Sr", "4c", 0, 0.247, 0.25], ["Tb", "4a", 0, 0, 0], ["Cu", "4c", 0, 0.532, 0.25], ["Te", "4c", 0, 0.922, 0.25], ["Te", "8f", 0, 0.3574, 0.5646]]}}, "notes_on_the_results": {"notes": ["Through its 8 Te, Sr shares faces with 2 Sr, edges with 4 Sr, 6 Tb and 3 Cu, and corners with 4 Tb and 4 Cu. Through its 6 Te, Tb shares edges with 6 Sr, 2 Tb and 4 Cu, and corners with 4 Sr and 2 Tb (Tb–Te–Tb 136°). Through its 4 Te, Cu shares edges with 3 Sr and 4 Tb, and corners with 4 Sr and 2 Cu (Cu–Te–Cu 108°).", "The formation energy is relative to fcc Sr (ferromagnetic in r²SCAN+rVV10, unlike the real metal; the moments lower that metal by about 8 meV per Sr atom), hcp Tb (taken without spin, though weak 5d moments would lower that metal by about 20 meV per atom in r²SCAN with 4f frozen), fcc Cu and trigonal Te.", "Another structure of this formula, one from OQMD in space group Pnma, lies 1 meV per atom below the crystal, which counts as a tie, and has nearly the same volume.", "No moments survive from a start with parallel spins.", "The band gap is indirect, from Γ to the zone-boundary point k = (0, 1, 0). The least direct gap lies at the zone-boundary point k = (0, 1, 0). Here k is in the reciprocal axes of the conventional cell.", "In VASP's r²SCAN, the gap with spin–orbit coupling is 0.61 eV, against 0.83 eV without it. Its band edges weren't searched for again with spin–orbit coupling, so its gap with that may be too wide."], "on_the_method": {"known_error": "On compounds with a large volume per atom in our tests, it missed measured formation enthalpies by 0.06 eV per atom and volumes by 1.7% on average. Its competing phases and elements may have used any of our builds. Put on one zero, their energies agreed within 0.13 meV per atom in nine of ten, but about one magnetic run in fifty ended in another state."}}, "run_times": {"relaxation_and_ground_state": ["The learned potential PET-OMat, first guess at the structure, which DFT may not use (12 atoms): 13 s on 4 vCPUs (AMD EPYC).", "Our DFT code, r²SCAN+rVV10 single point, 2 runs (12 atoms): 31 s (24 k-points, spin-polarised) and 48 s (120 k-points) on 4 vCPUs (Intel Xeon).", "Our DFT code, r²SCAN+rVV10 single point (12 atoms, 160 k-points): 18 s on 16 vCPUs (Intel Xeon).", "Our DFT code, r²SCAN+rVV10 relaxation (12 atoms, 81 k-points, 5 steps): 19 s on 16 vCPUs (Intel Xeon).", "Our DFT code, r²SCAN+rVV10 single point with band energies (12 atoms, 80 k-points, bands at 99 k-points): 35 s on 16 vCPUs (Intel Xeon).", "Our DFT code, r²SCAN+rVV10 single point with band energies (12 atoms, 80 k-points, bands at 8 k-points): 44 s on 4 vCPUs (Intel Xeon)."]}}